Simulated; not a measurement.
{"formula": "CaY2Al2", "space_group": "P4/mbm", "property": "optical response and colour of a metal", "method": {"name": "r²SCAN", "program": "dft", "known_error": "In our tests on 21 metals, its reflectance near 633 nm missed the measured one by 4 percentage points in the median, but by 19 to 28 in copper, TiN and AuAl₂, and in an earlier test by 38 in VN."}, "notes": ["The spectrum is that of independent particles, without local fields or spin–orbit coupling. The free electrons' damping isn't calculated, but taken as 0.1 eV. The transitions between bands are smeared by 0.1 eV, and their lifetimes, which would smooth peaks and dips, are left out.", "A reflectance is a flat surface's at normal incidence, and the colour is that of its mirror reflection in daylight. They and ε are means over polarisations. The film is free-standing and has that mean ε, and the sunlight is AM1.5G. The sphere is far smaller than the wavelength, and a value for a range is a mean over photon energy.", "These are the figures of the magnetic order that is given, and can change much with that order. The plasma energy and colour can be far off if the moments are false.", "The lowest plasmon is taken as the first energy at which ε₁ rises through zero with an ε₂ under 2, or under 5 if that zero is sharp. The strongest peak of energy loss can lie far higher. Over 8 eV ε₁ often grazes zero, so the plasmon can be many eV wide, and another zero could have counted. Its energy hasn't been tested against measurement."], "caution": "The crystal's structure or ground state is in some doubt; see the notes after the results.", "values": {"unscreened_plasma_energy_of_free_electrons_eV": 2.64, "least_unscreened_plasma_energy_over_polarisations_eV": 1.9, "polarisation_of_plasmon_and_onset": "along c", "lowest_plasmon_eV": 12.61, "interband_onset_eV": null, "reflectance_percent": {"450 nm": 39, "550 nm": 54, "633 nm": 60, "650 nm": 61}, "permittivity_at_633_nm": {"ε1": -7.0, "ε2": 13}, "interband_ε2": {"0.5 eV": 31, "0.75 eV": 39, "1 eV": 36, "1.25 eV": 25, "1.5 eV": 28, "2 eV": 12, "3 eV": 6.6, "5 eV": 6.4}, "plasmonic_quality_−ε1/ε2_at_633_nm": 0.55, "colour_CIELAB": {"L*": 78, "a*": 1, "b*": 16, "C*": 16}, "sunlight_absorbed_by_an_opaque_piece_percent": 44, "daylight_through_a_10_nm_film_percent": 41, "width_of_hyperbolic_range_eV": 0.0, "absorption_of_a_small_sphere_in_water_um2_per_um3": {"400 to 700 nm": 29, "700 to 1350 nm": 5.2}, "mean_interband_ε2_from_800_to_2500_nm": 32}, "structure": {"cell": {"a": 8.332, "c": 3.907}, "sites": [["Ca", "2a", 0, 0, 0], ["Y", "4h", 0.1764, 0.6764, 0.5], ["Al", "4g", 0.3839, 0.8839, 0]], "relaxed_in": "r²SCAN", "starting_structure": "a calculated one from the Alexandria database"}, "ground_state": {"method": "r²SCAN", "program": "dft", "energy_above_hull_meV_per_atom": 55, "magnetic_order": "ferromagnetic"}, "notes_on_the_results": {"notes": ["The free electrons' plasma energy is 2.64 eV (1.9 across c and 3.7 along c). The plasmon is given for light polarised along c, where the crystal conducts best. That polarisation's ε₁ first rises through zero at 3.30 eV, but with an ε₂ of 5.5 that is too damped to count as a plasmon. The lowest zero that is sharp, or has little loss, is the plasmon at 12.61 eV.", "Up to 8 eV, the mean ε₂ of the transitions between bands has local peaks of 41 at 0.8 eV and 8.3 at 4.0 eV. For light polarised along c, the ε₂ of the transitions between bands is already over 1 at 0.3 eV, the lowest energy that is looked at, so no onset is given. A clear window, in which it stays under 1 just above the plasmon, is looked for only where the plasmon lies under 5 eV.", "The absorption of a small sphere of it in water has no strong, clear peak between 0.5 and 5 eV, but rises to 71 μm² per μm³ by 5 eV. The sphere's plasmon needs ε₁ near −3.5 and a small ε₂.", "From 0.35 eV to 1.49 eV, ε₁ is negative for one polarisation and positive for another, and that is the widest of several such stretches. But to count as hyperbolic it has to be larger in size than ε₂ in both, and no such range is 0.05 eV wide. Within that stretch it comes nearest at 0.50 eV, where ε is 17 + 31i across c and −26 + 48i along c.", "The remaining notes are on the crystal's structure and ground state.", "DFT often gives a metal weak moments that the real one lacks, so this one's may not be real."]}, "run_times": {"this_property": ["r²SCAN single point with independent-particle optics (10 atoms, 448 k-points, 112-point k-mesh for the optics, 146 bands, k·p interpolation between the k-points, spin-polarised): 49 s on 16 vCPUs (AMD EPYC)."]}}